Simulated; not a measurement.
{"formula": "Ca2AlSi", "space_group": "Amm2", "property": "electric field gradients and quadrupole couplings", "method": {"name": "r²SCAN", "program": "dft", "known_error": "In our tests on 74 crystals, 83 quadrupole couplings of various elements lay typically 10% from the measured ones, and within 25% four times in five, though small ones can be far off."}, "notes": ["The gradients are for atoms at rest. Vzz is the tensor's principal value of largest size. A coupling is the size of eQVzz/h, for the isotope's tabulated quadrupole moment Q (Stone, IAEA, INDC(NDS)-0833, 2021). A site's number counts its element's sites in the structure's order."], "caution": "Some of these results are doubtful; see the notes after them.", "structure": {"cell": {"a": 4.129, "b": 4.505, "c": 11.193}, "sites": [["Ca", "2a", 0, 0, 0], ["Ca", "2b", 0.5, 0, 0.2833], ["Al", "2a", 0, 0, 0.702], ["Si", "2b", 0.5, 0, 0.5705]], "relaxed_in": "r²SCAN", "starting_structure": "a calculated one from the Open Quantum Materials Database"}, "values": {"sites": {"Ca1": {"Vzz_1e21_V_per_m2": 0.34, "asymmetry": 0.73, "isotope": "43Ca", "quadrupole_coupling_size_MHz": 0.334, "highest_NQR_line_MHz": 0.068}, "Ca2": {"Vzz_1e21_V_per_m2": 1.29, "asymmetry": 0.57, "isotope": "43Ca", "quadrupole_coupling_size_MHz": 1.27, "highest_NQR_line_MHz": 0.263}, "Al": {"Vzz_1e21_V_per_m2": -1.06, "asymmetry": 0.93, "Vzz_axis": "along c", "isotope": "27Al", "quadrupole_coupling_size_MHz": 3.77, "highest_NQR_line_MHz": 1.01}, "Si": {"Vzz_1e21_V_per_m2": 0.37, "asymmetry": 0.51}}}, "ground_state": {"method": "r²SCAN", "program": "dft", "energy_above_hull_meV_per_atom": 21, "magnetic_order": "none"}, "notes_on_the_results": {"notes": ["By Löwdin's projections, Al's p orbital along the axis of Vzz holds 0.93 electrons, and the two across it 0.80 each on average. These counts move charge from anions to cations, so they compare only between sites with like neighbours, and to about 0.03 electron. In our tests an imbalance of under 0.2 electron followed the gradient poorly.", "At Ca1, Ca2 and Si, a coarser mesh of k-points may change the gradient by up to a quarter, or by 0.04 × 10²¹ V/m² where it is small.", "Where the asymmetry is near 1, Vzz's sign and axis say little."]}, "run_times": {"this_property": ["r²SCAN single point with electric field gradients, 2 runs (4 atoms): 11 s (3,960 k-points) and 22 s (10,240 k-points) on 16 vCPUs (AMD EPYC).", "r²SCAN single point (4 atoms, 2,048 k-points): 33 s on 4 vCPUs (AMD EPYC).", "Together these used 11 vCPU-minutes."]}}